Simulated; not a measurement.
{"formula": "Hf2TiS6", "space_group": "C2/m", "property": "spin–orbit splittings at the band edges", "method": {"name": "r²SCAN with spin–orbit coupling", "program": "dft", "known_error": "In our tests on 11 semiconductors with no atom heavier than tellurium, r²SCAN's split-off energies were typically 5% under the measured ones (in Carrier and Wei, arXiv:cond-mat/0403409), while its gaps are usually too narrow, and its spin splittings have had only one test against measurement (Sakano et al., arXiv:1205.3005)."}, "notes": ["The bands, and so the gap, were made self-consistent with spin–orbit coupling, with no atom moved.", "The crystal has an inversion, which with time reversal keeps every level twofold, so no band's spins are split.", "Coordinates of k are in the reciprocal axes of the conventional cell."], "caution": "The crystal's structure or ground state is in some doubt; see the notes after the results.", "structure": {"cell": {"a": 13.21, "b": 3.564, "c": 8.495, "beta": 105.65}, "sites": [["Hf", "4i", 0.3342, 0, 0.6719], ["Ti", "2a", 0, 0, 0], ["S", "4i", 0.0262, 0, 0.2949], ["S", "4i", 0.306, 0, 0.3623], ["S", "4i", 0.3689, 0, 0.9778]], "relaxed_in": "r²SCAN+rVV10", "starting_structure": "a calculated one from the Alexandria database"}, "values": {"r²SCAN_gap_without_the_coupling_eV": 0.72, "r²SCAN_gap_with_the_coupling_eV": 0.71, "valence_top_at": "Γ", "conduction_bottom_at": "zone-boundary point k = (0, 0, 0.5)", "valence_spin_splitting_meV": 0, "valence_spin_splitting_coefficient_α_eV_Å": 0, "conduction_spin_splitting_meV": 0, "conduction_spin_splitting_coefficient_α_eV_Å": 0}, "ground_state": {"method": "r²SCAN+rVV10", "program": "dft", "energy_above_hull_meV_per_atom": 14, "magnetic_order": "none"}, "notes_on_the_results": {"notes": ["Without the coupling, neither edge is a threefold level that lies clear of the other bands, so no split-off energy is given.", "The remaining notes are on the crystal's structure and ground state.", "At its size, the gap in r²SCAN+rVV10 is typically 20 to 40% too narrow, by our tests, and can be under half the real one."]}, "run_times": {"this_property": ["r²SCAN single point, 2 runs (9 atoms): 7 s (60 k-points) and 16 s (225 k-points) on 4 vCPUs (AMD EPYC).", "r²SCAN single point with band energies (9 atoms, 120 k-points, bands at 206 k-points): 10 s on 16 vCPUs (AMD EPYC).", "r²SCAN single point with band energies (9 atoms, 120 k-points, bands at 52 k-points): 15 s on 4 vCPUs (AMD EPYC).", "r²SCAN+SOC single point with band energies (9 atoms, 96 k-points, with a search for the band edges over many further k-points): 17 s on 16 vCPUs (AMD EPYC).", "Together these used 9.7 vCPU-minutes."]}}